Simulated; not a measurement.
{"material": "amorphous Hf₀.₉Ti₀.₁O₂ on SiGe", "family": "amorphous insulators on silicon, germanium and other cubic channels", "design": {"channel": "SiGe", "host": "Hf", "guest": "Ti", "share": 0.1, "nitrogen": 0}, "what": "one periodic stack of amorphous Hf₀.₉Ti₀.₁O₂ and SiGe(001), with two interfaces", "formula": "Hf35Ti4Ge44O94Si44", "method": "A stack is periodic, with two abrupt interfaces on SiGe(001), and has no native oxide, interlayer, hydrogen or fixed charge. The insulator has just enough extra anions to take the electrons of the faces' cut bonds. The channel is an unstrained, ordered cell of eight atoms, and not a random alloy. The insulator was melted and quenched between the faces by the learned potential PET-MAD, with every mass set to 25 u, under restraints that keep the channel whole, its back bonds free of anions, the anions apart and the film unpolarised. Then r²SCAN relaxed it for up to about eight steps at one k-point, with the channel's inner planes held, and lined up the two sides by the potentials at their atoms. The insulator's edges are medians over 6 cells of the glass alone, which PET-MAD quenched and r²SCAN relaxed. They are from PBE0 with 1/ε∞ of exact exchange, in one snapshot of PET-MAD's zero-point and 300 K vibrations. The channel's edges are HSE06's at r²SCAN's lattice, with the valence edge raised as spin–orbit coupling raises r²SCAN's. The code is our DFT code, but for the channel's lattice and spin–orbit shift and the glass's ε∞, which are VASP's.", "check_against_measurements": {"summary": "This method failed its check, against internal photoemission from one group on 12 channels and photoemission from seven groups on silicon. Between channels, a change in the insulator's conduction edge over the channel's valence edge was 0.68 eV off (root mean square), where 0.5 was allowed and predicting no change gives 0.70. A change of insulator was 0.69 eV off for electrons, against 0.64, and 0.87 for holes, against 0.92. Without silica, both were about twice as far off as predicting no change. Against internal photoemission, the conduction edges of insulators other than silica lay 0.5 eV too low on silicon, on average, and 0.5 eV too high on germanium. Barriers for holes were 0.7 eV too high on average, and Al₂O₃'s and HfO₂'s on silicon 0.9 to 2.3 eV too high. Nine of the alloy channels weren't compared, SiGe among them. The channel's gap, which the barrier for electrons subtracts, is unchecked, as are the density, the permittivity and the bonds.", "properties": {}}, "caveats": ["The potential feels no long-range field, and it sets where the ions near the interface end up, and so the interface's dipole. Melting eight pairs again in r²SCAN moved their mean barriers by up to 0.7 eV, and the standard errors leave that out.", "A stack has a gap if r²SCAN gives it over 0.3 eV at its one k-point. The others are averaged in, and the mean is unsound if they are the majority.", "By our own rule, a cell is partly crystallised if its cations' strongest Bragg peak is over half a perfect crystal's. Glassy ones have 0.15 to 0.4 of it, and some lie between.", "The hybrid's gaps of these glasses can miss those of real films by about 2 eV either way. Silica's is 9.9 eV against a measured 8.9 (Afanas'ev and Stesmans, 2000)."], "this_stack": {"electron_barrier_ev": 2.399, "hole_barrier_ev": 2.543, "r2scan_gap_at_one_k_point_ev": 0.509}, "mean_of_all_stacks": {"electron_barrier_ev": 1.867, "hole_barrier_ev": 3.077, "percent_with_a_gap": 100.0}, "partly_crystallised": false, "strongest_bragg_peak_of_the_cations": 0.198, "mean_atom_of_the_channel_faces": {"bonds_to_insulator_anions": 1.938, "bonds_to_insulator_cations": 0.0, "bonds_along_the_face": 0.0, "share_with_under_four_bonds": 0.062}, "largest_force_left_ev_angstrom": 0.066, "quench_ps": 13.8, "structure_from_learned_potential": {"lattice_angstrom": [[11.106, 0.0, 0.0], [0.0, 11.106, 0.0], [0.0, 0.0, 30.397]], "sites_fractional": [["Si", 0.0162, 0.0244, 0.4523], ["Ge", 0.2341, 0.2272, 0.4596], ["Si", 0.0236, 0.5317, 0.4597], ["Ge", 0.2375, 0.7483, 0.4554], ["Si", 0.5161, 0.0339, 0.4614], ["Ge", 0.725, 0.2414, 0.45], ["Si", 0.5089, 0.5224, 0.4552], ["Ge", 0.7246, 0.7276, 0.4617], ["Si", 0.1203, 0.3793, 0.4158], ["Ge", 0.3795, 0.1258, 0.4108], ["Si", 0.1162, 0.879, 0.409], ["Ge", 0.3787, 0.6332, 0.4092], ["Si", 0.6082, 0.3811, 0.4084], ["Ge", 0.8774, 0.1313, 0.4086], ["Si", 0.6133, 0.8786, 0.417], ["Ge", 0.8776, 0.6276, 0.4134], ["Si", 0.0057, 0.2554, 0.366], ["Ge", 0.2486, 0.0005, 0.3657], ["Si", 0.9986, 0.7493, 0.3653], ["Ge", 0.2473, 0.499, 0.3672], ["Si", 0.4984, 0.2497, 0.364], ["Ge", 0.7451, 0.9971, 0.3677], ["Si", 0.5054, 0.7557, 0.3658], ["Ge", 0.7478, 0.5015, 0.3666], ["Si", 0.1223, 0.125, 0.3197], ["Ge", 0.3778, 0.375, 0.3197], ["Si", 0.1223, 0.625, 0.3197], ["Ge", 0.3778, 0.875, 0.3197], ["Si", 0.6223, 0.125, 0.3197], ["Ge", 0.8778, 0.375, 0.3197], ["Si", 0.6223, 0.625, 0.3197], ["Ge", 0.8778, 0.875, 0.3197], ["Si", 0.0027, 0.0, 0.274], ["Ge", 0.2472, 0.25, 0.274], ["Si", 0.0027, 0.5, 0.274], ["Ge", 0.2472, 0.75, 0.274], ["Si", 0.5027, 0.0, 0.274], ["Ge", 0.7472, 0.25, 0.274], ["Si", 0.5027, 0.5, 0.274], ["Ge", 0.7472, 0.75, 0.274], ["Si", 0.1223, 0.375, 0.2284], ["Ge", 0.3778, 0.125, 0.2284], ["Si", 0.1223, 0.875, 0.2284], ["Ge", 0.3778, 0.625, 0.2284], ["Si", 0.6223, 0.375, 0.2284], ["Ge", 0.8778, 0.125, 0.2284], ["Si", 0.6223, 0.875, 0.2284], ["Ge", 0.8778, 0.625, 0.2284], ["Si", 0.0027, 0.25, 0.1827], ["Ge", 0.2472, 0.0, 0.1827], ["Si", 0.0027, 0.75, 0.1827], ["Ge", 0.2472, 0.5, 0.1827], ["Si", 0.5027, 0.25, 0.1827], ["Ge", 0.7472, 0.0, 0.1827], ["Si", 0.5027, 0.75, 0.1827], ["Ge", 0.7472, 0.5, 0.1827], ["Si", 0.1223, 0.125, 0.137], ["Ge", 0.3778, 0.375, 0.137], ["Si", 0.1223, 0.625, 0.137], ["Ge", 0.3778, 0.875, 0.137], ["Si", 0.6223, 0.125, 0.137], ["Ge", 0.8778, 0.375, 0.137], ["Si", 0.6223, 0.625, 0.137], ["Ge", 0.8778, 0.875, 0.137], ["Si", 0.0045, 0.0021, 0.0896], ["Ge", 0.2505, 0.2465, 0.0927], ["Si", 0.0064, 0.4962, 0.089], ["Ge", 0.2498, 0.7454, 0.0888], ["Si", 0.5067, 0.9979, 0.0902], ["Ge", 0.748, 0.249, 0.088], ["Si", 0.5015, 0.5016, 0.0901], ["Ge", 0.7512, 0.7447, 0.0934], ["Si", 0.1291, 0.3629, 0.0444], ["Ge", 0.3839, 0.129, 0.0467], ["Si", 0.1261, 0.8748, 0.0445], ["Ge", 0.3823, 0.6234, 0.0402], ["Si", 0.6187, 0.3772, 0.0437], ["Ge", 0.8865, 0.1298, 0.0403], ["Si", 0.6298, 0.8659, 0.0473], ["Ge", 0.8803, 0.6274, 0.046], ["Si", 0.0382, 0.2252, 0.9933], ["Ge", 0.2445, 0.0173, 0.9998], ["Si", 0.991, 0.7627, 0.0007], ["Ge", 0.2716, 0.4648, 0.9953], ["Si", 0.4862, 0.2643, 0.9988], ["Ge", 0.7816, 0.9638, 0.0013], ["Si", 0.5284, 0.7364, 0.9979], ["Ge", 0.7314, 0.5231, 0.9996], ["Hf", 0.3637, 0.8622, 0.9094], ["O", 0.0382, 0.8618, 0.5816], ["O", 0.9245, 0.5795, 0.7984], ["O", 0.5639, 0.1825, 0.9656], ["Hf", 0.3725, 0.1134, 0.5565], ["Hf", 0.1173, 0.0092, 0.9013], ["Hf", 0.4485, 0.6171, 0.8564], ["O", 0.5868, 0.7609, 0.7702], ["O", 0.1796, 0.7151, 0.8432], ["Hf", 0.0005, 0.7253, 0.8289], ["O", 0.5838, 0.7841, 0.5985], ["O", 0.346, 0.6745, 0.907], ["O", 0.7669, 0.7609, 0.5161], ["O", 0.2568, 0.0043, 0.5824], ["O", 0.8375, 0.7208, 0.6426], ["O", 0.13, 0.6285, 0.4667], ["O", 0.5684, 0.7037, 0.6858], ["Hf", 0.8934, 0.5507, 0.6413], ["Hf", 0.6857, 0.3782, 0.7208], ["Hf", 0.1453, 0.1413, 0.7806], ["O", 0.0269, 0.3042, 0.95], ["O", 0.1956, 0.2062, 0.7121], ["O", 0.0077, 0.0875, 0.7444], ["O", 0.6205, 0.6043, 0.4736], ["O", 0.0561, 0.674, 0.967], ["O", 0.7386, 0.2284, 0.8869], ["O", 0.7994, 0.7093, 0.9148], ["O", 0.1845, 0.8369, 0.9259], ["O", 0.4296, 0.1388, 0.7049], ["Hf", 0.6227, 0.1002, 0.911], ["O", 0.5155, 0.4706, 0.8803], ["O", 0.4813, 0.0486, 0.8058], ["O", 0.006, 0.8622, 0.8753], ["O", 0.7085, 0.1334, 0.6298], ["O", 0.4883, 0.9909, 0.8881], ["O", 0.0754, 0.56, 0.628], ["O", 0.5076, 0.2213, 0.8777], ["O", 0.6309, 0.1209, 0.4698], ["O", 0.7076, 0.9731, 0.863], ["O", 0.4404, 0.0133, 0.5058], ["Hf", 0.1768, 0.8815, 0.6208], ["O", 0.0023, 0.5942, 0.8834], ["O", 0.8236, 0.7789, 0.831], ["O", 0.9453, 0.4023, 0.5942], ["O", 0.9884, 0.3359, 0.8642], ["Hf", 0.7321, 0.6379, 0.8003], ["O", 0.0674, 0.0972, 0.8393], ["O", 0.4123, 0.8123, 0.8377], ["O", 0.9833, 0.5752, 0.7042], ["O", 0.0547, 0.2564, 0.64], ["Hf", 0.3523, 0.2838, 0.6808], ["O", 0.7958, 0.4746, 0.9487], ["O", 0.2038, 0.4905, 0.9418], ["O", 0.885, 0.1669, 0.6849], ["Hf", 0.5821, 0.8984, 0.8212], ["O", 0.2597, 0.9683, 0.8605], ["O", 0.6066, 0.6997, 0.8468], ["O", 0.6642, 0.1964, 0.7306], ["O", 0.957, 0.4922, 0.5039], ["Hf", 0.747, 0.7443, 0.5815], ["O", 0.3385, 0.7567, 0.749], ["O", 0.9328, 0.0527, 0.9072], ["O", 0.5455, 0.3434, 0.6684], ["O", 0.6209, 0.6324, 0.9812], ["Ti", 0.0613, 0.1386, 0.6862], ["Hf", 0.1602, 0.6597, 0.9122], ["Hf", 0.4927, 0.1876, 0.7618], ["Hf", 0.6274, 0.355, 0.8559], ["O", 0.8459, 0.3702, 0.75], ["O", 0.0618, 0.7965, 0.7711], ["O", 0.5894, 0.3203, 0.7952], ["Hf", 0.4679, 0.6355, 0.7386], ["O", 0.3975, 0.356, 0.7409], ["O", 0.3008, 0.0125, 0.9452], ["Hf", 0.965, 0.7783, 0.7156], ["O", 0.4246, 0.4691, 0.4932], ["O", 0.2385, 0.4464, 0.853], ["O", 0.3091, 0.7562, 0.6209], ["O", 0.4544, 0.5276, 0.591], ["O", 0.1203, 0.1144, 0.4703], ["O", 0.4739, 0.8201, 0.9601], ["O", 0.3205, 0.2238, 0.8044], ["O", 0.7227, 0.978, 0.9469], ["Hf", 0.1854, 0.5927, 0.6844], ["Hf", 0.9303, 0.9821, 0.5573], ["O", 0.2935, 0.239, 0.5137], ["O", 0.8071, 0.7081, 0.7408], ["Hf", 0.6838, 0.8303, 0.7178], ["Hf", 0.2582, 0.8362, 0.7976], ["Hf", 0.2766, 0.4133, 0.7896], ["O", 0.4013, 0.5556, 0.7966], ["O", 0.106, 0.0043, 0.6604], ["Hf", 0.3823, 0.4029, 0.552], ["O", 0.1072, 0.3306, 0.7827], ["O", 0.112, 0.1014, 0.9776], ["Hf", 0.8285, 0.4235, 0.5436], ["O", 0.223, 0.4182, 0.6613], ["O", 0.2053, 0.414, 0.5651], ["O", 0.6322, 0.5312, 0.7527], ["O", 0.5071, 0.2733, 0.5498], ["O", 0.7768, 0.9282, 0.5846], ["O", 0.3821, 0.3516, 0.978], ["O", 0.7742, 0.3179, 0.4962], ["Hf", 0.9933, 0.4588, 0.7592], ["O", 0.7843, 0.5682, 0.5804], ["O", 0.2398, 0.9954, 0.7727], ["O", 0.1142, 0.7639, 0.6766], ["Hf", 0.9056, 0.1806, 0.8594], ["Hf", 0.8134, 0.0881, 0.7429], ["Ti", 0.6396, 0.9851, 0.6189], ["O", 0.726, 0.3261, 0.5871], ["Hf", 0.459, 0.6708, 0.6301], ["Hf", 0.3667, 0.1235, 0.8586], ["O", 0.9261, 0.1449, 0.5769], ["Hf", 0.573, 0.2515, 0.6117], ["O", 0.2219, 0.1937, 0.8936], ["O", 0.8346, 0.1496, 0.8026], ["O", 0.8537, 0.9189, 0.7093], ["Ti", 0.8404, 0.5617, 0.901], ["O", 0.3687, 0.2549, 0.6126], ["O", 0.179, 0.5258, 0.747], ["O", 0.8996, 0.8625, 0.9766], ["Hf", 0.8348, 0.8826, 0.8976], ["O", 0.3701, 0.5894, 0.6841], ["O", 0.614, 0.9407, 0.6723], ["O", 0.5133, 0.0674, 0.5962], ["O", 0.7525, 0.502, 0.8515], ["Hf", 0.8639, 0.2469, 0.6263], ["O", 0.942, 0.9681, 0.4929], ["O", 0.6812, 0.9628, 0.7657], ["Hf", 0.1396, 0.3533, 0.8972], ["O", 0.7961, 0.4153, 0.6668], ["Ti", 0.12, 0.3995, 0.6133]]}, "structure_after_r2scan": {"lattice_angstrom": [[11.106, 0.0, 0.0], [0.0, 11.106, 0.0], [0.0, 0.0, 30.397]], "sites_fractional": [["Si", 0.0142, 0.0184, 0.4519], ["Ge", 0.2304, 0.2189, 0.4599], ["Si", 0.0227, 0.527, 0.46], ["Ge", 0.2268, 0.7255, 0.4428], ["Si", 0.518, 0.0293, 0.4614], ["Ge", 0.7279, 0.232, 0.45], ["Si", 0.5229, 0.5188, 0.4591], ["Ge", 0.7316, 0.7321, 0.4659], ["Si", 0.12, 0.3738, 0.4176], ["Ge", 0.3811, 0.1258, 0.412], ["Si", 0.1148, 0.8777, 0.4069], ["Ge", 0.3945, 0.6247, 0.4097], ["Si", 0.6135, 0.3761, 0.4106], ["Ge", 0.8787, 0.1273, 0.4077], ["Si", 0.6165, 0.8745, 0.4189], ["Ge", 0.8782, 0.6287, 0.4152], ["Si", 0.0052, 0.2547, 0.3656], ["Ge", 0.2511, 0.0012, 0.3653], ["Si", 0.9957, 0.7462, 0.3644], ["Ge", 0.2457, 0.4965, 0.3682], ["Si", 0.4984, 0.2511, 0.3646], ["Ge", 0.7439, 0.9944, 0.3673], ["Si", 0.508, 0.7576, 0.3655], ["Ge", 0.7479, 0.501, 0.3673], ["Si", 0.1223, 0.125, 0.3197], ["Ge", 0.3778, 0.375, 0.3197], ["Si", 0.1223, 0.625, 0.3197], ["Ge", 0.3778, 0.875, 0.3197], ["Si", 0.6223, 0.125, 0.3197], ["Ge", 0.8778, 0.375, 0.3197], ["Si", 0.6223, 0.625, 0.3197], ["Ge", 0.8778, 0.875, 0.3197], ["Si", 0.0027, 0.0, 0.274], ["Ge", 0.2472, 0.25, 0.274], ["Si", 0.0027, 0.5, 0.274], ["Ge", 0.2472, 0.75, 0.274], ["Si", 0.5027, 0.0, 0.274], ["Ge", 0.7472, 0.25, 0.274], ["Si", 0.5027, 0.5, 0.274], ["Ge", 0.7472, 0.75, 0.274], ["Si", 0.1223, 0.375, 0.2284], ["Ge", 0.3778, 0.125, 0.2284], ["Si", 0.1223, 0.875, 0.2284], ["Ge", 0.3778, 0.625, 0.2284], ["Si", 0.6223, 0.375, 0.2284], ["Ge", 0.8778, 0.125, 0.2284], ["Si", 0.6223, 0.875, 0.2284], ["Ge", 0.8778, 0.625, 0.2284], ["Si", 0.0027, 0.25, 0.1827], ["Ge", 0.2472, 0.0, 0.1827], ["Si", 0.0027, 0.75, 0.1827], ["Ge", 0.2472, 0.5, 0.1827], ["Si", 0.5027, 0.25, 0.1827], ["Ge", 0.7472, 0.0, 0.1827], ["Si", 0.5027, 0.75, 0.1827], ["Ge", 0.7472, 0.5, 0.1827], ["Si", 0.1223, 0.125, 0.137], ["Ge", 0.3778, 0.375, 0.137], ["Si", 0.1223, 0.625, 0.137], ["Ge", 0.3778, 0.875, 0.137], ["Si", 0.6223, 0.125, 0.137], ["Ge", 0.8778, 0.375, 0.137], ["Si", 0.6223, 0.625, 0.137], ["Ge", 0.8778, 0.875, 0.137], ["Si", 0.002, 0.0031, 0.0899], ["Ge", 0.2513, 0.2457, 0.093], ["Si", 0.0052, 0.4968, 0.0899], ["Ge", 0.2486, 0.7451, 0.0895], ["Si", 0.5061, 0.9976, 0.0909], ["Ge", 0.7472, 0.2485, 0.0889], ["Si", 0.4997, 0.502, 0.0903], ["Ge", 0.7507, 0.7448, 0.0937], ["Si", 0.1269, 0.3635, 0.046], ["Ge", 0.3829, 0.1254, 0.0465], ["Si", 0.1225, 0.8729, 0.0457], ["Ge", 0.3773, 0.6221, 0.0402], ["Si", 0.6176, 0.3754, 0.0448], ["Ge", 0.8802, 0.1288, 0.04], ["Si", 0.6275, 0.8654, 0.0477], ["Ge", 0.8782, 0.6249, 0.0462], ["Si", 0.0337, 0.2277, 0.9966], ["Ge", 0.2372, 0.0157, 0.002], ["Si", 0.9888, 0.7605, 0.0018], ["Ge", 0.2698, 0.4596, 0.9967], ["Si", 0.4863, 0.262, 0.0002], ["Ge", 0.7783, 0.961, 0.0014], ["Si", 0.5251, 0.7347, 0.9999], ["Ge", 0.7275, 0.5211, 0.0011], ["Hf", 0.3585, 0.8572, 0.911], ["O", 0.0232, 0.8529, 0.5813], ["O", 0.923, 0.5687, 0.7989], ["O", 0.5639, 0.1817, 0.9662], ["Hf", 0.3698, 0.0976, 0.5575], ["Hf", 0.111, 0.9986, 0.9002], ["Hf", 0.4424, 0.611, 0.8565], ["O", 0.5828, 0.7488, 0.7676], ["O", 0.1756, 0.7076, 0.8444], ["Hf", 0.9965, 0.7148, 0.8301], ["O", 0.5478, 0.7294, 0.5919], ["O", 0.3428, 0.6693, 0.9079], ["O", 0.7708, 0.7798, 0.5211], ["O", 0.2686, 0.9711, 0.5832], ["O", 0.7982, 0.7053, 0.6472], ["O", 0.1346, 0.621, 0.4707], ["O", 0.5549, 0.684, 0.6842], ["Hf", 0.8787, 0.5434, 0.6413], ["Hf", 0.6791, 0.3664, 0.721], ["Hf", 0.1369, 0.1311, 0.7787], ["O", 0.0225, 0.3036, 0.9525], ["O", 0.1853, 0.1992, 0.7104], ["O", 0.0048, 0.0694, 0.7412], ["O", 0.6326, 0.6018, 0.4793], ["O", 0.0544, 0.67, 0.9688], ["O", 0.7324, 0.2193, 0.8842], ["O", 0.7917, 0.7034, 0.9165], ["O", 0.1788, 0.8289, 0.9261], ["O", 0.4197, 0.1325, 0.7045], ["Hf", 0.6151, 0.096, 0.9111], ["O", 0.5121, 0.4664, 0.8804], ["O", 0.4801, 0.0413, 0.8066], ["O", 0.9987, 0.8515, 0.8766], ["O", 0.692, 0.1521, 0.6389], ["O", 0.4749, 0.9935, 0.8925], ["O", 0.0591, 0.5496, 0.6263], ["O", 0.4996, 0.2188, 0.878], ["O", 0.6351, 0.1127, 0.4717], ["O", 0.6952, 0.9607, 0.863], ["O", 0.4407, 0.0059, 0.5055], ["Hf", 0.1667, 0.8604, 0.6195], ["O", 0.9963, 0.5869, 0.8854], ["O", 0.8194, 0.7676, 0.8321], ["O", 0.9357, 0.3885, 0.5917], ["O", 0.9827, 0.3227, 0.8651], ["Hf", 0.7275, 0.6258, 0.8], ["O", 0.0623, 0.086, 0.8378], ["O", 0.4101, 0.8076, 0.8382], ["O", 0.9744, 0.5695, 0.703], ["O", 0.0491, 0.2403, 0.6349], ["Hf", 0.3444, 0.2783, 0.6805], ["O", 0.7893, 0.4704, 0.9498], ["O", 0.202, 0.484, 0.9431], ["O", 0.8838, 0.1556, 0.6825], ["Hf", 0.5805, 0.8883, 0.8171], ["O", 0.255, 0.9607, 0.8612], ["O", 0.6014, 0.6894, 0.8448], ["O", 0.6578, 0.1855, 0.7313], ["O", 0.9547, 0.4936, 0.5045], ["Hf", 0.7167, 0.7313, 0.5853], ["O", 0.3352, 0.7483, 0.7503], ["O", 0.9278, 0.046, 0.9065], ["O", 0.5337, 0.34, 0.6702], ["O", 0.6185, 0.6312, 0.9833], ["Ti", 0.058, 0.1249, 0.683], ["Hf", 0.1564, 0.652, 0.9134], ["Hf", 0.4833, 0.1793, 0.7617], ["Hf", 0.6203, 0.3478, 0.8552], ["O", 0.8407, 0.3621, 0.7484], ["O", 0.0581, 0.7919, 0.7733], ["O", 0.5828, 0.3122, 0.7946], ["Hf", 0.4598, 0.622, 0.7399], ["O", 0.3865, 0.345, 0.7418], ["O", 0.2867, 0.0051, 0.9469], ["Hf", 0.9605, 0.7713, 0.7185], ["O", 0.4295, 0.473, 0.4957], ["O", 0.2284, 0.4367, 0.8533], ["O", 0.28, 0.7065, 0.6268], ["O", 0.4529, 0.4799, 0.5966], ["O", 0.1207, 0.1035, 0.4704], ["O", 0.4696, 0.8173, 0.9618], ["O", 0.3118, 0.2148, 0.8044], ["O", 0.719, 0.9752, 0.9469], ["Hf", 0.1765, 0.586, 0.6807], ["Hf", 0.8987, 0.9486, 0.554], ["O", 0.2848, 0.227, 0.5153], ["O", 0.804, 0.6989, 0.7425], ["Hf", 0.6787, 0.8089, 0.7133], ["Hf", 0.2543, 0.8294, 0.7984], ["Hf", 0.2657, 0.4055, 0.7893], ["O", 0.3933, 0.5451, 0.7977], ["O", 0.1124, 0.9925, 0.6575], ["Hf", 0.3705, 0.3861, 0.549], ["O", 0.0982, 0.3206, 0.782], ["O", 0.1075, 0.104, 0.9834], ["Hf", 0.8232, 0.4208, 0.5418], ["O", 0.2083, 0.4091, 0.6596], ["O", 0.195, 0.4101, 0.5631], ["O", 0.6272, 0.5202, 0.7535], ["O", 0.496, 0.2598, 0.5472], ["O", 0.7501, 0.9121, 0.5919], ["O", 0.3815, 0.3491, 0.9797], ["O", 0.7849, 0.3059, 0.4956], ["Hf", 0.9884, 0.4518, 0.7575], ["O", 0.7835, 0.5661, 0.5788], ["O", 0.2389, 0.9893, 0.7735], ["O", 0.0977, 0.7569, 0.676], ["Hf", 0.9, 0.1692, 0.8575], ["Hf", 0.8078, 0.0754, 0.7403], ["Ti", 0.6401, 0.003, 0.6249], ["O", 0.7183, 0.3205, 0.5839], ["Hf", 0.4424, 0.6316, 0.6322], ["Hf", 0.3598, 0.1181, 0.859], ["O", 0.8964, 0.1094, 0.5776], ["Hf", 0.562, 0.2625, 0.6101], ["O", 0.213, 0.185, 0.8944], ["O", 0.8336, 0.133, 0.8], ["O", 0.8472, 0.9059, 0.706], ["Ti", 0.8329, 0.5561, 0.9017], ["O", 0.3589, 0.2412, 0.612], ["O", 0.1698, 0.5183, 0.7459], ["O", 0.8962, 0.8591, 0.9778], ["Hf", 0.8264, 0.8742, 0.8972], ["O", 0.3605, 0.5617, 0.6888], ["O", 0.5989, 0.9253, 0.6716], ["O", 0.5167, 0.0688, 0.5955], ["O", 0.748, 0.4931, 0.852], ["Hf", 0.8584, 0.2342, 0.623], ["O", 0.9388, 0.9581, 0.4909], ["O", 0.6792, 0.9471, 0.7625], ["Hf", 0.1321, 0.3447, 0.8984], ["O", 0.7877, 0.4051, 0.6654], ["Ti", 0.1089, 0.3899, 0.6109]]}, "definitions": "The barrier for holes is the channel's valence edge less the insulator's, and that for electrons is the insulator's conduction edge less the channel's. By our own rule, the glass's valence edge passes over one filled level for every 20 anions, which in oxides usually puts it 0.2 to 0.7 eV under the highest, and with nitrogen can put it further. Its conduction edge passes over up to as many empty levels that are spread over fewer than ten atoms.", "run_times": ["r²SCAN and HSE06 on the channel's crystal in our DFT code (8 atoms): 40 s on 16 vCPUs (AMD EPYC).", "melt, quench and vibrations of the glass with PET-MAD, 6 runs (99 atoms): 1,401 to 1,451 s each on 4 vCPUs (AMD EPYC).", "r²SCAN relaxation of the glass in our DFT code, 6 runs (99 atoms): 182 to 562 s each on 16 vCPUs (AMD EPYC).", "levels of the glass in our DFT code, once with HSE06 and twice with dielectric-dependent PBE0, 6 runs (99 atoms): 435 to 839 s each on 16 vCPUs (AMD EPYC, Intel Xeon).", "melt and quench of the insulator on the channel with PET-MAD, 10 runs (221 atoms): 618 to 2,094 s each on 16 vCPUs (AMD EPYC, Intel Xeon).", "r²SCAN relaxation of the stack in our DFT code, 10 runs (221 atoms): 302 to 654 s each on 16 vCPUs (Intel Xeon)."]}